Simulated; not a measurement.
{"formula": "Ba3Pd9SbP2", "space_group": "P-3m1", "property": "plasma frequency and Fermi velocity", "method": {"name": "r²SCAN", "program": "The DFT code and BoltzTraP2 26.3.1", "known_error": "In our tests on 28 metals, its plasma frequencies missed the measured ones by 13% in the median and were mostly too high, most of all in the magnets Fe and FeSn, at 1.7 and 2.6 times the measured."}, "notes": ["BoltzTraP2 interpolated the bands from 210 irreducible k-points. The sums over the Fermi surface are at 300 K, without spin–orbit coupling. The plasma frequency is Drude's, unscreened. All electrons are taken to have one mean free path λ, which isn't calculated. Correlations that make electrons heavier are left out."], "structure": {"cell": {"a": 6.526, "c": 8.964}, "sites": [["Ba", "1a", 0, 0, 0], ["Ba", "2d", "1/3", "2/3", 0.3628], ["Pd", "3e", 0.5, 0, 0], ["Pd", "6i", 0.1526, 0.8474, 0.7226], ["Sb", "1b", 0, 0, 0.5], ["P", "2d", "1/3", "2/3", 0.8376]], "relaxed_in": "r²SCAN", "starting_structure": "a calculated one from the Alexandria database"}, "values": {"plasma_frequency_eV": 1.64, "rms_fermi_velocity_1e5_m_per_s": 1.98, "resistivity_times_mean_free_path_1e-16_ohm_m2": 40.9, "lowest_plasma_frequency_eV": 1.33, "highest_plasma_frequency_eV": 1.77, "resistivity_times_mean_free_path_along_best_axis_1e-16_ohm_m2": 36.9, "resistivity_times_mean_free_path_along_worst_axis_1e-16_ohm_m2": 52.4}, "ground_state": {"method": "r²SCAN", "program": "dft", "energy_above_hull_meV_per_atom": 110, "magnetic_order": "none"}, "notes_on_the_results": {"notes": ["The plasma frequency is 1.77 eV in the ab plane and 1.33 along c, with a root mean square of 1.64. On their own k-mesh, these sums have 0.58 states per eV and atom at the Fermi level.", "The resistivity times λ is 36.9 × 10⁻¹⁶ Ω m² in the ab plane and 52.4 along c, with a harmonic mean of 40.9."]}, "run_times": {"this_property": ["r²SCAN single point with band energies, 5 runs (15 atoms, 144 k-points): from 11 s (bands at 38 k-points) to 62 s (bands at 320 k-points) on 16 vCPUs (Intel Xeon), summing to 2.9 min.", "BoltzTraP2, band interpolation and Boltzmann transport, 3 runs (15 atoms): from 3 s (5 bands, 38 irreducible k-points) to 4 s (6 bands, 94 irreducible k-points) on 4 vCPUs (Intel Xeon), summing to 10 s.", "Together these used 47 vCPU-minutes."]}}